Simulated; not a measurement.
{"formula": "Li4TlBiO6", "space_group": "C2", "property": "orbital make-up of the electronic states", "method": {"name": "r²SCAN, with Löwdin's projections of the states", "program": "our DFT code", "known_error": "In our tests on 61 crystals, our DFT code and VASP agreed within 0.05 eV on a centre and 1 point on a share nine times in ten, but another choice of orbitals often changes a share by 10 to 60% of itself, and typically moves a centre by 0.1 eV, or by 0.3 for an early metal's d and 0.7 for a metal's p."}, "notes": ["Our DFT code projects the states on free atoms' orbitals, made orthogonal by Löwdin's method, and our own script averages over energy, so counts and shares are approximate.", "A shell's centre is the mean energy of the middle 80% of its filled states, over all its element's atoms, and its marks are the means around their 10% and 90% points. Its count includes its share of the bonds, so a formally empty shell has one too.", "What a shell has below the lowest energy that is counted, as in the 2s bands of N, O and F, is left out, so its count can be short.", "Energies are from the valence-band top, and states are counted down to −12 eV, or −17 for Tl 6s and Bi 6s. A shell may have gaps between its marks, so its centre is a mean and needn't be a level. Weight in a distant band can pull a mark far out, and the centre too.", "The shares of the highest filled and the lowest empty state are means over any states that are degenerate with them. Those within 0.3 eV can differ, since a flatter band nearby can outweigh that state.", "The rest of the states lies in shells that aren't named, such as most elements' outer s, or in no orbital, as between the atoms. At the lowest empty state it is so large that the named shells are a poor description. Most metals' empty p shells aren't projected on, so their neighbours' counts and shares take in part of that weight.", "These states are calculated without spin–orbit coupling, which would split Bi 6p and Tl 6p.", "The remaining notes are on the crystal's structure and ground state.", "The gap in r²SCAN is typically 20 to 30% too narrow, by our tests."], "structure": {"cell": {"a": 5.481, "b": 9.543, "c": 5.304, "beta": 109.8}, "sites": [["Li", "2a", 0, 0, 0], ["Li", "2a", 0, 0.3055, 0], ["Li", "2a", 0, 0.6429, 0], ["Li", "2b", 0, 0.1548, 0.5], ["Tl", "2b", 0, 0.8228, 0.5], ["Bi", "2b", 0, 0.4894, 0.5], ["O", "4c", 0.238, 0.4951, 0.2626], ["O", "4c", 0.2335, 0.3332, 0.7471], ["O", "4c", 0.2388, 0.6464, 0.7502]], "relaxed_in": "r²SCAN", "starting_structure": "a calculated one from the Open Quantum Materials Database"}, "values": {"filled_shells": {"Tl 6s": {"electrons_per_atom": 0.8, "centre_eV": -5.24, "lower_mark_eV": -5.8, "upper_mark_eV": -4.8}, "Tl 6p": {"electrons_per_atom": 0.7, "centre_eV": -2.74, "lower_mark_eV": -4.1, "upper_mark_eV": -1.4}, "Bi 6s": {"electrons_per_atom": 1.0, "centre_eV": -8.19, "lower_mark_eV": -9.2, "upper_mark_eV": -8.1}, "Bi 6p": {"electrons_per_atom": 1.1, "centre_eV": -3.68, "lower_mark_eV": -4.8, "upper_mark_eV": -2.5}, "O 2p": {"electrons_per_atom": 5.1, "centre_eV": -1.7, "lower_mark_eV": -4.5, "upper_mark_eV": -0.4}}, "shares_within_0.3_eV_of_the_valence_band_top_percent": {"O 2p": 94, "the rest": 6}, "shares_within_0.3_eV_of_the_conduction_band_bottom_percent": {"O 2p": 45, "Bi 6s": 12, "Tl 6s": 7, "the rest": 36}, "shares_of_the_highest_filled_state_percent": {"O 2p": 94, "the rest": 5}, "shares_of_the_lowest_empty_state_percent": {"O 2p": 40, "Bi 6s": 11, "Tl 6s": 8, "the rest": 41}}, "ground_state": {"method": "r²SCAN", "program": "our DFT code", "energy_above_hull_meV_per_atom": 19, "magnetic_order": "none"}, "run_times": {"this_property": ["Our DFT code, r²SCAN single point with density of states (12 atoms, 180 k-points, 1,584-point k-mesh for the density of states): 25 s on 16 vCPUs (AMD EPYC)."]}}